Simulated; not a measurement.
{"formula": "GdIrSi", "space_group": "Pnma", "property": "magnetic moments under pressure", "method": {"name": "r²SCAN, from cells of slightly less and more volume with the shape and atoms relaxed, at 0 K", "program": "dft", "known_error": "In our tests of r²SCAN on three strongly magnetic metals, the net moment's fall with pressure was within 12% of the measured one in two of them, but three times too small in YFe₂, and in 29 crystals whose d ln m/d ln V was 1 or more, another meta-GGA found no magnetic order in half, and typically differed by a factor of two in the rest."}, "notes": ["The values leave out spin–orbit coupling.", "The remaining notes are on the crystal's structure and ground state.", "r²SCAN can choose the wrong magnetic order in a metal."], "caution": "The crystal's structure or ground state is in some doubt; see the notes after the results.", "structure": {"cell": {"a": 7.021, "b": 4.288, "c": 7.24}, "sites": [["Gd", "4c", 0.0077, 0.25, 0.1808], ["Ir", "4c", 0.3498, 0.25, 0.9298], ["Si", "4c", 0.1962, 0.25, 0.61]], "relaxed_in": "r²SCAN", "starting_structure": "a calculated one from the Open Quantum Materials Database"}, "values": {"log_moment_slope_with_log_volume": 0.04, "hydrostatic_bulk_modulus_GPa": 139}, "ground_state": {"method": "r²SCAN", "program": "dft", "energy_above_hull_meV_per_atom": 10, "magnetic_order": "ferromagnetic", "kind_of_order_is_decided_in_this_method": false}, "notes_on_the_results": {"notes": ["With 2% less and more volume (steps of 0.02 in ln V), and the shape and atoms relaxed, in the same magnetic order, the pressure changes by +2.90 and −2.66 GPa, which is a bulk modulus of 139 GPa. Each 1% of volume changes a by 0.18%, b by 0.29% and c by 0.54%.", "The integral of the spin density's size, which is 2.45 μB per atom, changes by −0.09% when squeezed and by +0.07% when stretched, so d ln m/d ln V is 0.04. The net moment changes by −0.003 and 0.000 μB per formula unit.", "The remaining notes are on the crystal's structure and ground state.", "Learned potentials relaxed some other structures of this formula and put them higher, and DFT didn't calculate them, so one may still be lower.", "The magnetic order is undecided, since the lowest states are too close to rank with confidence."]}, "run_times": {"this_property": ["r²SCAN relaxation in a fixed cell, 8 runs (12 atoms, 400 k-points, spin-polarised): from 32 s (2 steps) to 60 s (4 steps) on 16 vCPUs (AMD EPYC), summing to 6.0 min."]}}